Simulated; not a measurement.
{"guest": "Cu", "face": "tetragonal WSi₂(112)", "about": "Cu in place of W, from the face inwards. That bears on whether it gathers at the face of a growing film of WSi2, or is buried in it. The face was cut from the crystal with a = 3.23, c = 7.86 Å, with Si outermost. Its outer atoms shift off their symmetric places, in patterns that lie within 0.02 eV a cell of one another.", "method": "Plane-wave PAW DFT in VASP 6.6.1, with its usual datasets at 450 eV. rev-vdW-DF2 made the structures, from the proposals of the learned potential PET-MAD. RPBE, BEEF-vdW and r²SCAN+rVV10 are single points on those, with all lengths scaled to each one's own lattice. The face is an ideal one, in a small cell with no other defect, and energies are electronic unless they say otherwise. The slab is W20Si48, 10.4 Å thick with its lowest 20 atoms held, in a cell of 0.83 nm² by 24 Å. Its k-mesh is 3×2 shifted for structures and 4×4 shifted for energies, which are extrapolated from a Gaussian smearing of 0.2 eV, and have a dipole correction. The slab's runs have no spin, and each state was tested for a magnet from one start in rev-vdW-DF2. Against rev-vdW-DF2's, lengths are +0.5% in RPBE, +0.0% in BEEF-vdW, -0.6% in r²SCAN+rVV10. The guest is counted from solid Cu, and the atom that it replaces from solid W, which needn't be in equilibrium with this compound.", "search": "One W atom was replaced in each of 3 of its planes. At each site, PET-MAD relaxed 32 starts up to 1.5 Å off the site, and DFT the lowest one or two that stayed within 2.4 Å of it and left the other atoms on theirs. Any structure in which whole planes of the film had slid was set aside, even if lower, since these values are for the unfaulted film. The guest may be lower between the atoms, on top of the face, or where a neighbour has filled the site, none of which is sought here, and nor is any barrier.", "known_errors": ["Our check against measurements, mostly quoted ones, had only lone atoms in pure metals, with no halogen and only two on a lattice site. It added the interstitials' zero-point energies. For the deepest H's energy against the enthalpy of solution in the bulk, in 14 cases (H), rev-vdW-DF2 was off by a mean 0.11 eV (24% of their mean size), and by 21% in the changes between them, which met our mark. The first figure is 42% in RPBE, 52% in BEEF-vdW and 23% in r²SCAN+rVV10. For the face's state against the deepest, beside the enthalpy of segregation, in 15 cases (C, S, Si and H), rev-vdW-DF2 was off by a mean 0.29 eV (23% of their mean size), and by 56% in the changes between them, which missed our mark. The first figure is 25% in RPBE, 25% in BEEF-vdW and 30% in r²SCAN+rVV10. Those on a lattice site were off by 0.70 eV (50%) and 0.75 eV (79%), against measurements that we had marked beforehand as weak.", "In random samples, the differences between a case's states and tops moved by a mean 0.01 eV (1% of their mean size) and at most 0.10 eV, in 174 cases, with two more k-points each way in rev-vdW-DF2. Lone atoms' formation energies then moved by a mean 0.01 eV (1% of their mean size) and at most 0.14 eV, in 171 cases. The Bader charges' grid wasn't tested.", "Our DFT code, a second code with its own datasets, differed on the energies between states and tops by a mean 0.02 eV (1% of their mean size) and at most 0.14 eV, in 122 cases, and in r²SCAN+rVV10 by a mean 0.02 eV (1% of their mean size) and at most 0.15 eV, in 122 cases. It didn't repeat the formation energies.", "On lattice sites, a larger slab moved those differences in rev-vdW-DF2 by a mean 0.11 eV (13% of their mean size) and at most 0.53 eV, in 18 cases, and the formation energies by a mean 0.09 eV (5% of their mean size) and at most 0.59 eV, in 20 cases.", "Between the atoms, a larger slab moved those differences in rev-vdW-DF2 by a mean 0.08 eV (4% of their mean size) and at most 0.37 eV, in 9 cases, and the formation energies by a mean 0.05 eV (4% of their mean size) and at most 0.20 eV, in 9 cases.", "With three times the starts, on the same potential, 1 of 119 states and 1 of 15 tops were new or over 0.05 eV lower."], "sites": [{"site_under_the_outermost_atoms_Å": 1.2, "the_guest_lies": "in the site", "formation_energy_eV": {"rev-vdW-DF2": 1.85, "RPBE": 1.91, "BEEF-vdW": 1.94, "r²SCAN+rVV10": 2.18, "range": "0.33 eV, 17% of their mean size", "signs": "agree"}, "energy_over_that_at_5.1_Å_eV": {"rev-vdW-DF2": -0.48, "RPBE": -0.39, "BEEF-vdW": -0.49, "r²SCAN+rVV10": -0.44, "range": "0.10 eV, 22% of their mean size", "signs": "agree"}, "in_rev-vdW-DF2": {"move_off_the_site_Å": 0.18, "height_over_the_clean_face's_outermost_atoms_Å": -1.39, "nearest_neighbours_Å": {"Si": [2.46, 2.52, 2.57, 2.59, 2.59, 2.68, 2.68, 2.72, 2.83]}, "bader_charge_e": -0.11, "largest_move_of_a_film_atom_Å": 0.22, "it_and_its_neighbours_Å": "Cu 0.00 0.00 -1.39; Si -0.01 -0.05 -3.85; Si -0.01 2.27 -2.47; Si -0.01 -2.30 -2.52; Si 2.31 1.12 -1.66; Si -2.32 1.11 -1.66; Si 2.23 -1.15 -0.45; Si -2.23 -1.14 -0.44; Si 0.03 2.20 0.21; Si 0.00 -2.36 0.18"}}, {"site_under_the_outermost_atoms_Å": 3.1, "the_guest_lies": "in the site", "formation_energy_eV": {"rev-vdW-DF2": 1.87, "RPBE": 1.85, "BEEF-vdW": 1.97, "r²SCAN+rVV10": 2.11, "range": "0.26 eV, 13% of their mean size", "signs": "agree"}, "energy_over_that_at_5.1_Å_eV": {"rev-vdW-DF2": -0.46, "RPBE": -0.46, "BEEF-vdW": -0.46, "r²SCAN+rVV10": -0.51, "range": "0.05 eV, 11% of their mean size", "signs": "agree"}, "in_rev-vdW-DF2": {"move_off_the_site_Å": 0.22, "height_over_the_clean_face's_outermost_atoms_Å": -3.36, "nearest_neighbours_Å": {"Si": [2.45, 2.52, 2.53, 2.54, 2.58, 2.58, 2.72, 2.73]}, "bader_charge_e": -0.1, "largest_move_of_a_film_atom_Å": 0.32, "it_and_its_neighbours_Å": "Cu 0.00 0.00 -3.36; Si 0.00 -0.02 -5.81; Si 0.01 -0.01 -0.84; Si 0.00 -2.28 -4.45; Si 0.00 2.31 -4.42; Si -2.28 1.13 -3.76; Si 2.28 1.13 -3.76; Si -2.32 -1.15 -2.52; Si 2.32 -1.15 -2.51"}}, {"site_under_the_outermost_atoms_Å": 5.1, "the_guest_lies": "in the site", "formation_energy_eV": {"rev-vdW-DF2": 2.33, "RPBE": 2.3, "BEEF-vdW": 2.43, "r²SCAN+rVV10": 2.62, "range": "0.32 eV, 13% of their mean size", "signs": "agree"}, "in_rev-vdW-DF2": {"move_off_the_site_Å": 0.04, "height_over_the_clean_face's_outermost_atoms_Å": -5.15, "nearest_neighbours_Å": {"Si": [2.58, 2.62, 2.62, 2.63, 2.63, 2.64, 2.65, 2.67, 2.68, 2.69]}, "bader_charge_e": -0.01, "largest_move_of_a_film_atom_Å": 0.12, "it_and_its_neighbours_Å": "Cu 0.00 0.00 -5.15; Si 0.00 0.02 -7.73; Si 0.00 -2.26 -6.48; Si 2.29 1.14 -5.75; Si -2.29 1.14 -5.75; Si -0.01 0.01 -2.51; Si 2.29 -1.08 -4.40; Si -2.30 -1.08 -4.40; Si 0.00 -2.28 -3.75; Si 0.00 2.33 -6.47; Si 0.00 2.29 -3.75"}}], "run_times": ["rev-vdW-DF2 single points on a crystal at several volumes in VASP, 3 runs (1 to 3 atoms): 327 to 406 s each on 16 vCPUs (AMD EPYC, Intel Xeon).", "RPBE single points on a crystal at several volumes in VASP, 3 runs (1 to 3 atoms): 21 to 76 s each on 16 vCPUs (AMD EPYC, Intel Xeon).", "BEEF-vdW single points on a crystal at several volumes in VASP, 3 runs (1 to 3 atoms): 228 to 552 s each on 16 vCPUs (AMD EPYC, Intel Xeon).", "r²SCAN+rVV10 single points on a crystal at several volumes in VASP, 3 runs (1 to 3 atoms): 81 to 250 s each on 16 vCPUs (AMD EPYC).", "a search with the learned potential PET-MAD, 4 runs (68 atoms): 50 to 108 s each on 16 vCPUs (AMD EPYC, Intel Xeon).", "rev-vdW-DF2 relaxation of a slab in VASP, with the learned potential PET-MAD choosing the steps, 6 runs (68 atoms): 608 to 1,519 s each on 16 vCPUs (AMD EPYC, Intel Xeon).", "rev-vdW-DF2 single point on a slab in VASP, with Bader's charges by critic2, 4 runs (68 atoms): 530 to 647 s each on 16 vCPUs (AMD EPYC, Intel Xeon).", "RPBE, BEEF-vdW and r²SCAN+rVV10 single points on a slab in VASP, 4 runs (68 atoms): 2,547 to 3,689 s each on 16 vCPUs (AMD EPYC, Intel Xeon).", "rev-vdW-DF2 test for spin in VASP, 4 runs (68 atoms): 882 to 1,369 s each on 16 vCPUs (AMD EPYC, Intel Xeon)."]}